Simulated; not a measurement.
{"formula": "C9H25IN3NaO", "space_group": "C2/m", "property": "electric field gradients and quadrupole couplings", "method": {"name": "r²SCAN+rVV10", "program": "dft", "known_error": "In our tests on 74 crystals, 83 quadrupole couplings of various elements lay typically 10% from the measured ones, and within 25% four times in five, though small ones can be far off."}, "notes": ["The gradients are for atoms at rest. Vzz is the tensor's principal value of largest size. A coupling is the size of eQVzz/h, for the isotope's tabulated quadrupole moment Q (Stone, IAEA, INDC(NDS)-0833, 2021). A site's number counts its element's sites in the structure's order.", "Spin–orbit coupling is left out, which can move the gradients at and beside I. In our tests it moved some heavy elements' by next to nothing, and Bi's in Bi₂Se₃ by over half.", "Our tests had no ²H, and no ¹⁴N in a molecule. Where water or a CH₃, NH₃ or NH₄ group turns, a measured coupling is an average, and can be far smaller.", "The remaining notes are on the crystal's structure and ground state.", "In a crystal of molecules, the gap in r²SCAN+rVV10 was typically 35 to 45% narrower than by G₀W₀ in our tests.", "With spin–orbit coupling a gap in r²SCAN+rVV10 is usually too narrow, so it needn't be nearer the real one than the gap without."], "caution": "Some of these results are doubtful; see the notes after them.", "structure": {"cell": {"a": 13.619, "b": 17.057, "c": 7.491, "beta": 122}, "sites": [["Na", "4i", 0.145, 0, 0.6017], ["C", "4i", 0.2664, 0, 0.3416], ["C", "8j", 0.1159, 0.4287, 0.3358], ["C", "8j", 0.1598, 0.1999, 0.6664], ["C", "8j", 0.191, 0.3579, 0.3661], ["C", "8j", 0.1957, 0.3771, 0.0501], ["O", "4i", 0.0253, 0, 0.7369], ["N", "4i", 0.3168, 0, 0.5689], ["N", "8j", 0.2354, 0.1315, 0.7209], ["H", "4i", 0.3347, 0, 0.3041], ["H", "8j", 0.0236, 0.0454, 0.8159], ["H", "8j", 0.0606, 0.4144, 0.3986], ["H", "8j", 0.0572, 0.4395, 0.1677], ["H", "8j", 0.1033, 0.1921, 0.7273], ["H", "8j", 0.1072, 0.2059, 0.4955], ["H", "8j", 0.1337, 0.3067, 0.2934], ["H", "8j", 0.1483, 0.4325, 0.0049], ["H", "8j", 0.1329, 0.3289, 0.9736], ["H", "8j", 0.2103, 0.254, 0.7344], ["H", "8j", 0.212, 0.0516, 0.2698], ["H", "8j", 0.2484, 0.345, 0.5338], ["H", "8j", 0.2462, 0.1229, 1.009], ["I", "4g", 0, 0.1591, 0]], "relaxed_in": "r²SCAN+rVV10", "starting_structure": "a measured one from the Crystallography Open Database"}, "values": {"sites": {"Na": {"Vzz_1e21_V_per_m2": 1.09, "asymmetry": 0.53, "isotope": "23Na", "quadrupole_coupling_size_MHz": 2.75, "highest_NQR_line_MHz": 1.44}, "C1": {"Vzz_1e21_V_per_m2": 2.54, "asymmetry": 0.28}, "C2": {"Vzz_1e21_V_per_m2": 2.15, "asymmetry": 0.17}, "C3": {"Vzz_1e21_V_per_m2": 2.53, "asymmetry": 0.2}, "C4": {"Vzz_1e21_V_per_m2": 2.21, "asymmetry": 0.36}, "C5": {"Vzz_1e21_V_per_m2": 2.18, "asymmetry": 0.23}, "O": {"Vzz_1e21_V_per_m2": -13.6, "asymmetry": 0.81, "isotope": "17O", "quadrupole_coupling_size_MHz": 8.44, "highest_NQR_line_MHz": 2.3}, "N1": {"Vzz_1e21_V_per_m2": -11.2, "asymmetry": 0.01, "isotope": "14N", "quadrupole_coupling_size_MHz": 5.54, "highest_NQR_line_MHz": 4.17}, "N2": {"Vzz_1e21_V_per_m2": -10.8, "asymmetry": 0.04, "isotope": "14N", "quadrupole_coupling_size_MHz": 5.35, "highest_NQR_line_MHz": 4.07}, "H1": {"Vzz_1e21_V_per_m2": 2.6, "asymmetry": 0.07, "isotope": "2H", "quadrupole_coupling_size_MHz": 0.179, "highest_NQR_line_MHz": 0.138}, "H2": {"Vzz_1e21_V_per_m2": 3.55, "asymmetry": 0.12, "isotope": "2H", "quadrupole_coupling_size_MHz": 0.246, "highest_NQR_line_MHz": 0.192}, "H3": {"Vzz_1e21_V_per_m2": 2.55, "asymmetry": 0.05, "isotope": "2H", "quadrupole_coupling_size_MHz": 0.177, "highest_NQR_line_MHz": 0.135}, "H4": {"Vzz_1e21_V_per_m2": 2.76, "asymmetry": 0.06, "isotope": "2H", "quadrupole_coupling_size_MHz": 0.19, "highest_NQR_line_MHz": 0.146}, "H5": {"Vzz_1e21_V_per_m2": 2.69, "asymmetry": 0.07, "isotope": "2H", "quadrupole_coupling_size_MHz": 0.186, "highest_NQR_line_MHz": 0.143}, "H6": {"Vzz_1e21_V_per_m2": 2.72, "asymmetry": 0.06, "isotope": "2H", "quadrupole_coupling_size_MHz": 0.188, "highest_NQR_line_MHz": 0.144}, "H7": {"Vzz_1e21_V_per_m2": 2.5, "asymmetry": 0.06, "isotope": "2H", "quadrupole_coupling_size_MHz": 0.173, "highest_NQR_line_MHz": 0.132}, "H8": {"Vzz_1e21_V_per_m2": 2.8, "asymmetry": 0.06, "isotope": "2H", "quadrupole_coupling_size_MHz": 0.194, "highest_NQR_line_MHz": 0.148}, "H9": {"Vzz_1e21_V_per_m2": 2.56, "asymmetry": 0.06, "isotope": "2H", "quadrupole_coupling_size_MHz": 0.177, "highest_NQR_line_MHz": 0.135}, "H10": {"Vzz_1e21_V_per_m2": 2.6, "asymmetry": 0.06, "isotope": "2H", "quadrupole_coupling_size_MHz": 0.18, "highest_NQR_line_MHz": 0.138}, "H11": {"Vzz_1e21_V_per_m2": 2.68, "asymmetry": 0.07, "isotope": "2H", "quadrupole_coupling_size_MHz": 0.185, "highest_NQR_line_MHz": 0.142}, "H12": {"Vzz_1e21_V_per_m2": 2.64, "asymmetry": 0.06, "isotope": "2H", "quadrupole_coupling_size_MHz": 0.183, "highest_NQR_line_MHz": 0.14}, "H13": {"Vzz_1e21_V_per_m2": 2.71, "asymmetry": 0.06, "isotope": "2H", "quadrupole_coupling_size_MHz": 0.187, "highest_NQR_line_MHz": 0.143}, "I": {"Vzz_1e21_V_per_m2": -6.03, "asymmetry": 0.25, "Vzz_axis": "at 88° to the line to its nearest atom, an H", "isotope": "127I", "quadrupole_coupling_size_MHz": 100, "highest_NQR_line_MHz": 29.7}}}, "ground_state": {"method": "r²SCAN+rVV10", "program": "dft", "energy_above_hull_meV_per_atom": 106, "magnetic_order": "none"}, "notes_on_the_results": {"notes": ["By Löwdin's projections, I's p orbital along the axis of Vzz holds 1.92 electrons, and the two across it 1.86 each on average. These counts move charge from anions to cations, so they compare only between sites with like neighbours, and to about 0.03 electron. In our tests an imbalance of under 0.2 electron followed the gradient poorly.", "Where the asymmetry is near 1, Vzz's sign and axis say little."]}, "run_times": {"this_property": ["r²SCAN+rVV10 single point with electric field gradients (80 atoms, 60 k-points): 26 s on 16 vCPUs (Intel Xeon).", "r²SCAN+rVV10 single point (80 atoms, 60 k-points): 47 s on 16 vCPUs (Intel Xeon).", "Together these used 19 vCPU-minutes."]}}